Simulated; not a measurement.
{"formula": "Bi12SnO20", "space_group": "I23", "property": "quasiparticle band gap", "method": {"name": "G₀W₀ from r²SCAN, without phonons or spin–orbit coupling, but for the values that name the coupling", "program": "dft", "known_error": "In our tests on nine simple compounds of Tl, Pb or Bi, G₀W₀ from r²SCAN was 0.3 eV too wide on average with spin–orbit coupling."}, "notes": ["For the gap with spin–orbit coupling, each band edge is moved as the coupling moves it in r²SCAN.", "The DFT code gives the quasiparticle levels, and our own scripts extrapolate them in plane waves and k-points and interpolate them onto a denser mesh of k-points.", "Coordinates of k are in the reciprocal axes of the conventional cell."], "caution": "The crystal's structure or ground state is in some doubt; see the notes after the results.", "values": {"band_gap_eV": 3.74, "gap_type": "indirect", "valence_top_at": "Γ", "conduction_bottom_at": "H", "least_direct_gap_eV": 4.15, "least_direct_gap_at": "near k = (0.67, 0, 0)", "numerical_error_eV": 0.1, "quasiparticle_weight_at_valence_top": 0.76, "quasiparticle_weight_at_conduction_bottom": 0.82, "gap_between_the_same_states_in_r²SCAN_eV": 2.85, "gap_between_the_same_states_with_bare_exchange_eV": 10.1, "band_gap_with_spin_orbit_eV": 3.45, "conduction_bottom_with_spin_orbit_at": "near k = (0.75, 0, 0)", "least_direct_gap_with_spin_orbit_eV": 3.77}, "measured": ["Measured: band gap 2.86 eV (powder, 295 K, diffuse reflectance)."], "structure": {"cell": {"a": 10.26}, "sites": [["Bi", "24f", 0.0153, 0.1767, 0.3198], ["Sn", "2a", 0, 0, 0], ["O", "8c", 0.1888, 0.1888, 0.1888], ["O", "8c", 0.3894, 0.3894, 0.3894], ["O", "24f", 0.0119, 0.3661, 0.7455]], "relaxed_in": "r²SCAN", "starting_structure": "a calculated one from the Materials Cloud three-dimensional crystals database, as copied in the data set Massive Atomic Diversity"}, "ground_state": {"method": "r²SCAN", "program": "dft", "energy_above_hull_meV_per_atom": 16, "band_gap_eV": 2.85, "band_gap_with_spin_orbit_eV": 2.57, "magnetic_order": "none"}, "notes_on_the_results": {"notes": ["On 16 k-points, with the screening and the empty bands cut off at 100 eV, G₀W₀'s gap is an unconverged 3.27 eV. Extrapolating the mesh, from 8 and 16 points, changes that by 0.00 eV. Extrapolating the basis, by runs with harder PAW files and cutoffs of up to 260 eV on a coarser mesh, and by a remainder that is fitted to higher cutoffs in small cells, changes it by +0.47 eV. The numerical error is about ±0.10 eV, mostly from the basis.", "The remaining notes are on the crystal's structure and ground state.", "The ground state's band edges weren't searched for again with spin–orbit coupling, so its gap with that may be too wide."]}, "run_times": {"this_property": ["G₀W₀@r²SCAN quasiparticle energies with their ground state, 3 runs (33 atoms): from 24 s (2×2×2 k-mesh, 1,383 bands, 100 eV screening cutoff) to 93 s (16 k-points, 1,383 bands, 100 eV screening cutoff) on 16 vCPUs (AMD EPYC), summing to 2.6 min.", "G₀W₀@r²SCAN quasiparticle energies with their ground state, 2 runs (33 atoms, 1 k-point): 23 s (1,383 bands, 100 eV screening cutoff) and 79 s (1,528 bands, 105 eV screening cutoff) on 4 vCPUs.", "G₀W₀@r²SCAN quasiparticle energies with their ground state (33 atoms, 1 k-point, 5,349 bands, 260 eV screening cutoff): 82 s on 60 vCPUs (Intel Xeon).", "r²SCAN single point with band energies (33 atoms, 3×3×3 k-mesh, bands at 1 k-point): 19 s on 4 vCPUs (AMD EPYC).", "r²SCAN+SOC single point with band energies (33 atoms, 3×3×3 k-mesh, with a search for the band edges over many further k-points): 49 s on 16 vCPUs (AMD EPYC).", "r²SCAN single point with band energies (33 atoms, 3×3×3 k-mesh, bands at 2 k-points): 26 s on 4 vCPUs (Intel Xeon).", "Together these used 2.5 vCPU-hours."]}}